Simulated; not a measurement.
{"formula": "Sc2PtAu", "space_group": "Amm2", "property": "orbital make-up of the electronic states", "method": {"name": "r²SCAN, with Löwdin's projections of the states", "program": "our DFT code", "known_error": "In our tests on 61 crystals, our DFT code and VASP agreed within 0.05 eV on a centre and 1 point on a share nine times in ten, but another choice of orbitals often changes a share by 10 to 60% of itself, and typically moves a centre by 0.1 eV, or by 0.3 for an early metal's d and 0.7 for a metal's p."}, "notes": ["Our DFT code projects the states on free atoms' orbitals, made orthogonal by Löwdin's method, and our own script averages over energy, so counts and shares are approximate.", "A shell's centre is the mean energy of the middle 80% of its filled states, over all its element's atoms, and its marks are the means around their 10% and 90% points. Its count includes its share of the bonds, so a formally empty shell has one too.", "Energies are from the Fermi level, and states are counted down to −12 eV, or −17 for Sc 3d. A shell may have gaps between its marks, so its centre is a mean and needn't be a level. Weight in a distant band can pull a mark far out, and the centre too.", "Densities of states are of both spins, and are converged to about 5%, except beside narrow peaks and in dips. Those at the Fermi level are averaged over about 0.1 eV, so beside a steep edge they take in its tail.", "The rest of the states lies in shells that aren't named, such as most elements' outer s, or in no orbital, as between the atoms. Most metals' empty p shells aren't projected on, so their neighbours' counts and shares take in part of that weight.", "The d shell of Sc is wide enough to take in part of the neighbours' states, so its weight in the filled states and at the Fermi level can be too high.", "These states are calculated without spin–orbit coupling, which would split Au 5d and Pt 5d."], "caution": "The crystal's structure or ground state is in some doubt; see the notes after the results.", "structure": {"cell": {"a": 4.425, "b": 3.414, "c": 10.19}, "sites": [["Sc", "2a", 0, 0, 0], ["Sc", "2b", 0.5, 0, 0.281], ["Pt", "2a", 0, 0, 0.7319], ["Au", "2b", 0.5, 0, 0.5525]], "relaxed_in": "r²SCAN", "starting_structure": "a calculated one from the Alexandria database"}, "values": {"filled_shells": {"Sc 3d": {"electrons_per_atom": 1.8, "centre_eV": -2.36, "lower_mark_eV": -5.7, "upper_mark_eV": -0.2}, "Pt 5d": {"electrons_per_atom": 9.1, "centre_eV": -3.44, "lower_mark_eV": -5.1, "upper_mark_eV": -2.5}, "Au 5d": {"electrons_per_atom": 9.6, "centre_eV": -5.5, "lower_mark_eV": -6.1, "upper_mark_eV": -3.8}}, "states_at_the_fermi_level_per_eV_per_atom": 0.58, "mean_states_per_eV_per_atom_in_ranges_from_the_fermi_level": {"−1.5 to 0 eV": 0.48, "−0.3 to 0 eV": 0.62, "0 to 0.3 eV": 0.7, "0 to 1.5 eV": 0.74}, "shares_at_the_fermi_level_percent": {"Sc 3d": 67, "Pt 5d": 4, "Au 5d": 2, "the rest": 27}, "states_at_the_fermi_level_per_eV_per_atom_of_its_element": {"Sc 3d": 0.77, "Pt 5d": 0.096, "Au 5d": 0.04}}, "ground_state": {"method": "r²SCAN", "program": "our DFT code", "energy_above_hull_meV_per_atom": 17, "magnetic_order": "none"}, "notes_on_the_results": {"notes": ["Within 1.5 eV of the Fermi level the density of states, per eV and atom and averaged over about 0.1 eV, is highest (1.21) at the upper end of that range. Within 1.5 eV of the Fermi level it is lowest (0.18) at −1.35 eV.", "The remaining notes are on the crystal's structure and ground state.", "Another structure of this formula, one built by analogy with a form of Er₂PtAu, in space group Pmc2_1, lies 9 meV per atom below the crystal."]}, "run_times": {"this_property": ["Our DFT code, r²SCAN single point with density of states (4 atoms, 968 k-points, 6,000-point k-mesh for the density of states): 24 s on 16 vCPUs (AMD EPYC)."]}}